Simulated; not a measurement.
{"formula": "CaPdF4", "space_group": "I4/mcm", "property": "Seebeck coefficient against doping and temperature", "of": {"carriers": "holes"}, "method": {"name": "Boltzmann equation at a constant relaxation time, on HSE06's bands with spin–orbit coupling, as our own script fitted them to its levels and r²SCAN's", "program": "The DFT code and BoltzTraP2 26.3.1"}, "notes": ["BoltzTraP2 interpolated the bands from 76 k-points that symmetry leaves distinct, and misses further points near the edges by about 1 meV.", "Each mass is that of one parabolic band with as many holes and the same conductivity or Seebeck coefficient.", "The values without an axis are for grains of all orientations side by side.", "While one sign of carrier conducts, the coefficient depends on how the relaxation time changes with energy, and not on its length. The second set of values has scattering in proportion to the density of states, which in doped crystals missed measurements by more, nearly always falling short, and sometimes had the wrong sign.", "Doping only moves the Fermi level in the static crystal's bands, which is crude at 10²¹ per cm³. Phonon drag and polarons are left out, and whether the crystal can be so doped or so heated isn't calculated.", "The remaining notes are on the crystal's structure and ground state.", "In our tests on compounds of Rh, Ir, Pd, Pt or Au with oxygen or a halogen, the gap in r²SCAN was typically 30 to 50% narrower than HSE06's, which may itself be too wide."], "caution": "Some of these results are doubtful; see the notes after them.", "values": {"net_doping_per_cm3": [1e+18, 1e+19, 1e+20, 1e+21], "seebeck_coefficient_microvolt_per_K": {"300 K": [810, 611, 413, 217], "600 K": [853, 654, 456, 256], "900 K": [863, 665, 466, 265]}, "seebeck_coefficient_with_scattering_by_density_of_states_microvolt_per_K": {"300 K": [748, 550, 352, 160], "600 K": [824, 625, 427, 229], "900 K": [848, 649, 451, 251]}, "seebeck_coefficient_by_axis_microvolt_per_K": {"a": {"300 K": [796, 598, 400, 204], "600 K": [843, 644, 446, 246], "900 K": [856, 658, 459, 258]}, "c": {"300 K": [823, 625, 427, 231], "600 K": [861, 663, 464, 264], "900 K": [869, 671, 472, 271]}}, "conductivity_over_relaxation_time_1e18_per_ohm_m_s": {"300 K": [0.002, 0.02, 0.19, 1.8], "600 K": [0.00098, 0.0098, 0.097, 0.92], "900 K": [0.00065, 0.0065, 0.065, 0.62]}, "conductivity_over_relaxation_time_by_axis_1e18_per_ohm_m_s": {"a": {"300 K": [0.0015, 0.015, 0.15, 1.3], "600 K": [0.00067, 0.0067, 0.067, 0.62], "900 K": [0.00043, 0.0043, 0.043, 0.4]}, "c": {"300 K": [0.0029, 0.029, 0.29, 2.7], "600 K": [0.0016, 0.016, 0.16, 1.5], "900 K": [0.0011, 0.011, 0.11, 1.1]}}, "fermi_level_below_the_valence_band_top_eV": {"300 K": [-0.19, -0.13, -0.07, -0.01], "600 K": [-0.44, -0.32, -0.2, -0.08], "900 K": [-0.7, -0.52, -0.34, -0.16]}, "conductivity_mass_in_electron_masses": {"300 K": [14, 14, 14, 16], "600 K": [29, 29, 29, 31], "900 K": [43, 43, 44, 45]}, "seebeck_mass_in_electron_masses": {"300 K": [12, 12, 12, 11], "600 K": [8.1, 8.1, 8.0, 7.7], "900 K": [5.8, 5.8, 5.8, 5.5]}, "highest_power_factor_over_relaxation_time_1e10_W_per_m_K2_s": {"300 K": 8.3, "600 K": 6.0, "900 K": 4.4}, "doping_at_that_power_factor_per_cm3": {"300 K": 1e+21, "600 K": 1e+21, "900 K": 1e+21}, "seebeck_coefficient_at_that_power_factor_microvolt_per_K": {"300 K": 217, "600 K": 256, "900 K": 265}, "gap_of_these_bands_eV": 3.42}, "structure": {"cell": {"a": 5.529, "c": 10.53}, "sites": [["Ca", "4a", 0, 0, 0.25], ["Pd", "4d", 0, 0.5, 0], ["F", "16l", 0.1766, 0.6766, 0.136]], "relaxed_in": "r²SCAN", "starting_structure": "a calculated one from the Materials Project"}, "ground_state": {"method": "r²SCAN", "program": "dft", "energy_above_hull_meV_per_atom": 8, "magnetic_order": "none"}, "notes_on_the_results": {"notes": ["The holes are so heavy that they may hop rather than move in bands, which the calculation assumes.", "The bands are r²SCAN's, corrected by a fit to HSE06's own levels at 36 k-points. Near the edges the fit misses a point that is left out of it by about 3 meV, on average.", "The bands have a gap of 3.42 eV, against a gap of 1.45 eV in r²SCAN with spin–orbit coupling.", "Within 0.3 eV of their top, the valence bands have maxima at the zone-boundary point k = (0, 0, 1) (one valley), at the zone-boundary point k = (0.5, 0.5, 0) (2 valleys) and at the zone-boundary point k = (0, 0, 1) (one valley, 0.06 eV lower). Here k is in the reciprocal axes of the conventional cell. Valleys with a barrier of under 15 meV between them count as one.", "The highest power factor is sought among the dopings of 10¹⁷ to 10²¹ per cm³ that give the coefficient the carriers' own sign, and leave the Fermi level within 0.5 eV of the gap. At 300, 600 and 900 K it is still rising at one of those limits.", "The remaining notes are on the crystal's structure and ground state.", "Learned potentials relaxed some other structures of this formula and put them higher, and DFT didn't calculate them, so one may still be lower."], "on_the_method": {"known_error": "In our only tests with gaps over 1 eV in r²SCAN, on three oxides and TiCoSb, whose gaps reach 2.2 eV, it fell short of all 14 measured coefficients, typically by a third."}}, "run_times": {"this_property": ["r²SCAN+SOC single point with band energies, 2 runs (12 atoms, 75 k-points): 10 s (bands at 30 k-points) and 21 s (bands at 74 k-points) on 16 vCPUs (AMD EPYC).", "r²SCAN+SOC single point with band energies (12 atoms, 75 k-points, bands at 6 k-points): 18 s on 4 vCPUs (AMD EPYC).", "Gaussian-process model of a hybrid's correction to the bands, 3 runs: 1 s each on 4 vCPUs (Intel Xeon), summing to 3 s.", "HSE06+SOC single point with band energies, 2 runs (12 atoms, 3×3×3 k-mesh, light settings): 85 s (bands at 18 k-points) and 86 s (bands at 12 k-points) on 16 vCPUs (AMD EPYC).", "BoltzTraP2, band interpolation and Boltzmann transport (12 atoms, 10 bands, 76 irreducible k-points): 5 s on 4 vCPUs (Intel Xeon).", "BoltzTraP2, band interpolation and search for valleys (12 atoms, 10 bands, 76 irreducible k-points): 2 s on 4 vCPUs (Intel Xeon).", "Together these used 56 vCPU-minutes."]}}